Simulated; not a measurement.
{"formula": "Ga4SnS7", "space_group": "Pc", "property": "relaxed structure and ground state", "method": {"name": "optB86b-vdW", "program": "VASP 6.6.1", "in_general": "The crystal is relaxed with density functional theory in VASP, a plane-wave PAW code, using optB86b-vdW, a nonlocal van der Waals functional, with spin. DFT starts from a learned potential's guess (PET-MAD or PET-OMat) where that lies near the starting structure, and from the starting structure too where the guess goes far. A few collinear magnetic orders are tried wherever a moment survives, and the relaxation keeps the starting symmetry unless such an order lowers it. All this is at 0 K, for perfectly ordered crystals, without zero-point energy, spin–orbit coupling or a Hubbard U. VASP gives the energies, forces and stresses, and our own optimiser moves the atoms and the cell, with the stress corrected for the finite cutoff."}, "structure": {"cell": {"a": 7.286, "b": 6.38, "c": 12.465, "beta": 106.74}, "sites": [["Ga", "2a", 0, 0.0619, 0], ["Ga", "2a", 0.2518, 0.4236, 0.5091], ["Ga", "2a", 0.3749, 0.2475, 0.2437], ["Ga", "2a", 0.5067, 0.0741, 0.0025], ["Sn", "2a", 0.848, 0.3824, 0.1964], ["S", "2a", 0.0916, 0.0661, 0.1939], ["S", "2a", 0.2149, 0.2441, 0.9255], ["S", "2a", 0.3762, 0.4136, 0.6956], ["S", "2a", 0.4871, 0.2667, 0.4398], ["S", "2a", 0.6117, 0.0601, 0.1959], ["S", "2a", 0.7321, 0.2679, 0.9546], ["S", "2a", 0.9588, 0.2745, 0.4366]], "relaxed_in": "optB86b-vdW", "starting_structure": "a measured one from the Crystallography Open Database", "before_relaxation": {"space_group": "Pc", "cell": {"a": 7.269, "b": 6.361, "c": 12.408, "beta": 106.56}, "sites": [["Ga", "2a", 0, 0.0627, 0], ["Ga", "2a", 0.2514, 0.4225, 0.5097], ["Ga", "2a", 0.3738, 0.2488, 0.2437], ["Ga", "2a", 0.5075, 0.0757, 0.0021], ["Sn", "2a", 0.8498, 0.3801, 0.1976], ["S", "2a", 0.0915, 0.0692, 0.1931], ["S", "2a", 0.2169, 0.2449, 0.9285], ["S", "2a", 0.368, 0.4135, 0.6951], ["S", "2a", 0.4828, 0.2634, 0.4391], ["S", "2a", 0.6094, 0.0647, 0.1948], ["S", "2a", 0.7327, 0.2652, 0.9536], ["S", "2a", 0.9613, 0.2716, 0.4375]]}}, "values": {"volume_Å3_per_atom": 23.12, "density_g_per_cm3": 3.72, "formation_energy_eV_per_atom": -0.689, "band_gap_eV": 2.29, "least_direct_gap_eV": 2.47, "magnetic_order": "none"}, "measured": ["Measured at an unlisted temperature: a = 7.269 Å, b = 6.361 Å, c = 12.408 Å and β = 106.56° (Luo et al., Chemistry of Materials, 2014; COD 4001920). The relaxed volume is 0.9% larger. In the measured cell, the relaxed fractional coordinates put every atom within 0.06 Å of its measured place."], "notes_on_the_results": {"notes": ["Relaxed Ga₄SnS₇: space group Pc, 24 atoms in the primitive cell, 23.12 Å³ per atom, 3.72 g/cm³", "Neighbours: Ga1, Ga2, Ga3 and Ga4 have 4 S at 2.24 to 2.35 Å [GaS₄ tetrahedron, angles 102 to 119°]. Sn has 4 S at 2.68 to 2.98 Å [SnS₄, all to one side, with angles of 78, 79, 81 and 152°]. S1, S5, S6 and S7 have 2 Ga at 2.27 to 2.31 Å (102 to 105° apart) and 1 Sn at 2.68 to 2.98 Å. S2 and S4 have 3 Ga at 2.30 to 2.35 Å. S3 has 2 Ga at 2.24 Å (103° apart). The shortest Ga–Ga distance is 3.50 Å and Ga–Sn 3.53 Å.", "Formation energy: −0.689 eV per atom, from α-Ga (space group Cmce), white Sn (space group I4_1/amd; optB86b-vdW puts this form 23 meV per atom lower than grey Sn) and orthorhombic S₈ (space group Fddd).", "Magnetism: no moments survive from a start with parallel spins.", "Band gap (optB86b-vdW): 2.29 eV, indirect, from the zone-boundary point k = (0.5, 0, 0) to Γ. The least direct gap is 2.47 eV, at Γ. Here k is in the reciprocal axes of the conventional cell."]}, "run_times": {"this_calculation": ["The learned potential PET-MAD, first guess at the structure, which DFT may not use (24 atoms): 11 s on 4 vCPUs (AMD EPYC).", "VASP, optB86b-vdW single point, 2 runs (24 atoms): 76 s (12 k-points, spin-polarised, light settings) and 1.7 min (36 k-points) on 32 vCPUs (AMD EPYC).", "The learned potential PET-OMat, finite-difference Hessian to precondition DFT's relaxation (24 atoms): 17 s on 4 vCPUs (AMD EPYC).", "VASP, optB86b-vdW relaxation (24 atoms, 12 k-points, 4 steps): 3.4 min on 32 vCPUs (Intel Xeon).", "VASP, optB86b-vdW single point with band energies (24 atoms, 24 k-points, bands at 90 k-points): 8.0 min on 32 vCPUs (AMD EPYC).", "Together these used 7.7 vCPU-hours."]}}